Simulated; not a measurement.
{"formula": "CoNi3", "space_group": "I4/mmm", "property": "relaxed structure and formation energy", "method": {"name": "r²SCAN", "program": "dft", "known_error": "On magnetic metals in our tests, it missed measured formation enthalpies by 0.08 eV per atom and volumes by 2% on average. Its competing phases and elements may have used any of our builds. Put on one zero, their energies agreed within 0.13 meV per atom in nine of ten, but about one magnetic run in fifty ended in another state."}, "notes": ["A learned potential took the relaxation's first steps, and DFT finished it. No distortion of lower symmetry was looked for, except any that an order of spins or orbitals brings, so the crystal may be unstable against one.", "The hull is built from a list of measured and predicted phases of these elements, in the same method. Most of those were relaxed by a learned potential and then loosely by DFT, which in a few left the potential's cell as it was.", "In our tests the cohesive energies of 22 transition metals missed by 0.4 eV per atom on average, and a compound carries its elements' errors in proportion.", "The states at the Fermi level are averaged over about 0.1 eV.", "A label such as Ni1 counts that element's sites, in the structure's order.", "The formation energy is relative to ferromagnetic fcc Co (lower in r²SCAN than its usual form) and ferromagnetic fcc Ni.", "r²SCAN puts the magnetic metals Cr, Fe and Co too low in energy beside many of their compounds, so one that has been made can seem unstable, most of all where that element is among its competing phases. In our tests, the formation energies of CoSb, Co₂P, Zr₂Co, HfCo₂, FeGe, FeSi and Cr₃Si lay about 0.1 to 0.2 eV per atom above measured ones, but those of Pt's alloys with Cr or Fe (CrPt₃, FePt, FePt₃ and Fe₃Pt) lay about as far below.", "r²SCAN can give a metal moments that are too large, or that the real one lacks, and can choose the wrong order."], "values": {"formation_energy_eV_per_atom": 0.009, "energy_above_hull_meV_per_atom": 22, "cohesive_energy_eV_per_atom": 4.66, "band_gap_eV": 0.0, "states_at_fermi_level_per_eV_per_atom": 0.93, "unenhanced_sommerfeld_coefficient_mJ_per_K2_per_mol_of_atoms": 2.19, "density_g_per_cm3": 9.22, "volume_Å3_per_atom": 10.59, "magnetic_order": "ferromagnetic", "kind_of_order_is_decided_in_this_method": true, "net_moment_μB_per_formula_unit": 4.08, "dimensions_of_bonding": 3, "is_polar": false, "nearest_neighbours_Å": {"Co–Ni": 2.45, "Ni–Ni": 2.45}, "neighbours": {"Co": "12 Ni (8 at 2.45 and 4 at 2.49 Å) [cuboctahedron]", "Ni1": "8 Ni at 2.45 Å and 4 Co at 2.49 Å [cuboctahedron]", "Ni2": "8 Ni (4 at 2.45 and 4 at 2.49 Å) and 4 Co at 2.45 Å [cuboctahedron]", "Ni3": "4 Co at 2.45 Å and 8 Ni (4 at 2.45 and 4 at 2.49 Å) [cuboctahedron]"}, "shortest_distances_of_other_pairs_Å": {"Co–Co": 3.46}, "lowest_mixture_of_other_formulas": [{"formula": "CoNi8", "space_group": "I4/mmm", "share_of_atoms": 0.643, "formation_energy_eV_per_atom": -0.007, "structure_is_from": "Alexandria"}, {"formula": "CoNi", "space_group": "Pmma", "share_of_atoms": 0.357, "formation_energy_eV_per_atom": -0.024, "structure_is_from": "our own calculations"}], "energy_above_that_mixture_meV_per_atom": 22}, "measured": ["Measured on Co0.25Ni0.75 (alloy, Fm-3m): saturation moment per atom 0.89 μB.", "Measured on Co0.25Ni0.75 (alloy, fcc, Fm-3m): saturation moment per atom 0.876 μB (298 K)."], "structure": {"cell": {"a": 3.464, "c": 14.118}, "sites": [["Co", "4e", 0, 0, 0.1269], ["Ni", "4c", 0, 0.5, 0], ["Ni", "4d", 0, 0.5, 0.25], ["Ni", "4e", 0, 0, 0.3768]], "relaxed_in": "r²SCAN", "before_relaxation": {"source": "a calculated one from the Alexandria database", "space_group": "I4/mmm", "cell": {"a": 3.521, "c": 14.063}, "sites": [["Co", "4e", 0, 0, 0.1264], ["Ni", "4c", 0, 0.5, 0], ["Ni", "4d", 0, 0.5, 0.25], ["Ni", "4e", 0, 0, 0.3764]]}}, "notes_on_the_results": {"notes": ["Another structure of this formula, one built by analogy with a form of CoPt₃, in space group R-3m, lies 6 meV per atom below the crystal. That structure has a formation energy of 0.003 eV per atom and 10.5 Å³ per atom, and is listed with 4 atoms in its primitive cell. On its own mesh of k-points, that structure's gap is zero in r²SCAN."]}, "run_times": {"relaxation_and_ground_state": ["The learned potential PET-OMat, first guess at the structure, which DFT may not use (8 atoms): 10 s on 4 vCPUs (AMD EPYC).", "r²SCAN single point, 14 runs: from 14 s (8 atoms, 400 k-points, light settings) to 56 s (8 atoms, 1,125 k-points, spin-polarised) on 4 vCPUs (Intel Xeon), summing to 6.6 min.", "r²SCAN single point, 14 runs (spin-polarised): from 11 s (16 atoms, 200 k-points, light settings) to 30 s (32 atoms, 128 k-points, light settings) on 16 vCPUs, summing to 4.4 min.", "r²SCAN relaxation, 3 runs (spin-polarised): from 14 s (8 atoms, 512 k-points, 6 steps) to 1.7 min (32 atoms, 112 k-points, 9 steps) on 16 vCPUs, summing to 2.4 min.", "r²SCAN single point, with its SCF unconverged, 2 runs (8 atoms, 400 k-points, spin-polarised, light settings): 8.4 to 12 min each on 4 vCPUs (Intel Xeon).", "r²SCAN single point, 2 runs (8 atoms, 400 k-points, spin-polarised, light settings): 67 s each on 16 vCPUs (AMD EPYC).", "r²SCAN single point with band energies (8 atoms, 1,125 k-points, bands at 223 k-points, spin-polarised): 10 s on 16 vCPUs (AMD EPYC).", "Together these used 4.3 vCPU-hours."]}}